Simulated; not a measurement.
{"formula": "AgInS2", "space_group": "Pna2_1", "property": "lattice thermal conductivity", "of": {"temperature_K": 600}, "method": {"name": "the phonons' Boltzmann equation with three-phonon, four-phonon and isotope scattering, and wave-like tunnelling between branches, on forces from r²SCAN", "program": "The DFT code, phono3py 4.13 and FourPhonon 1.3, with our own scripts for the force constants", "known_error": "In our tests near 300 K, some in PBEsol, crystals that were too anharmonic for this method or had imaginary modes came out at 0.3 to 4 times the measured value."}, "notes": ["Wavevectors q are in the reciprocal axes of the conventional cell.", "The remaining notes are on the crystal's structure and ground state.", "r²SCAN puts Cu's and Ag's filled d levels too high, so such a compound's gap is typically 0.6 to 1.1 eV too narrow, and can close."], "caution": "Some of these results are doubtful; see the notes after them.", "values": {"conductivity_W_per_m_K": null}, "structure": {"cell": {"a": 7.049, "b": 8.297, "c": 6.744}, "sites": [["Ag", "4a", 0.0883, 0.124, 0], ["In", "4a", 0.0771, 0.6258, -0.0046], ["S", "4a", 0.0719, 0.6217, 0.3637], ["S", "4a", 0.0892, 0.1285, 0.3786]], "relaxed_in": "r²SCAN", "starting_structure": "a measured one from the Crystallography Open Database"}, "ground_state": {"method": "r²SCAN", "program": "dft", "energy_above_hull_meV_per_atom": 0, "magnetic_order": "none"}, "notes_on_the_results": {"notes": ["The conductivity isn't settled, since in displacements as large as thermal motion's at 600 K the cubic forces are 33.5% of the harmonic ones, and we trust force constants of the lattice at rest only up to 30%. The fitted force constants give no imaginary phonon.", "Its phonons' widths are on average 8.5% of their frequencies, where we trust this perturbation theory only up to 8%. Without four-phonon scattering, whose calculated rates are unsure once they are so high, the mean width would be 3.2%. The solution itself came to 0.47 W/(m K), as a mean over directions. That and the figures below may be far off, and count as no values. In our tests, crystals that were too anharmonic mostly came out at 0.4 to 0.9 times their measured conductivities, but CuI at 4 times. The force constants were fitted to the forces in 86 randomly displaced supercells, with Born charges found by perturbation theory with r²SCAN.", "By direction, the solution came to 0.45 W/(m K) along a, 0.44 along b and 0.52 along c.", "The heat capacity is 1.65 MJ/(m³ K). In displacements as large as classical thermal motion's, the cubic forces are 33% of the harmonic ones. The strongest bonds set that figure, which says little of a loosely held atom. Over all the modes, most of which carry little heat, the phonons' widths are on average 8.5% of their frequencies, and would be 3.2% without four-phonon scattering. Four-phonon collisions make 42% of the scattering of those that carry the heat.", "Half of the heat is carried by phonons below 22 cm⁻¹, and nine tenths below 88, in a spectrum that reaches 343 and whose widest gap runs from 131 to 196. Half is carried by free paths of over 13 nm, in modes that hold 0.35% of the heat capacity. Half is carried by phonons that are faster than 1.5 km/s, and half by those that live longer than 7.8 ps. These medians follow whichever modes still carry the heat, so more scattering can raise them.", "By frequency, in steps of 20 cm⁻¹ from zero, the shares of the heat are 43, 29, 7, 7, 7 and 2%, with 4% above 120. By branch, counted from the lowest at each wavevector, the first 6 carry 26, 32, 10, 2, 0 and 1%, and the other 42 together 28%.", "These are the 8 modes with the largest shares of the heat on this mesh of 441 wavevectors, each with its number of equivalent wavevectors, its frequency, speed and lifetime, and their joint share: branch 2 at q = (0, 1/7, 0), ×2, 10 cm⁻¹, 1.7 km/s, 58 ps, 4.6%; branch 2 at q = (0, 1/7, 1/9), ×4, 16 cm⁻¹, 2.0 km/s, 24 ps, 4.5%; branch 3 at q = (0, 1/7, 0), ×2, 22 cm⁻¹, 3.8 km/s, 9.6 ps, 3.6%; branch 2 at q = (1/7, 1/7, 1/9), ×8, 18 cm⁻¹, 1.8 km/s, 12 ps, 3.6%; branch 1 at q = (1/7, 0, 0), ×2, 11 cm⁻¹, 1.6 km/s, 44 ps, 3.5%; branch 2 at q = (1/7, 1/7, 0), ×4, 15 cm⁻¹, 1.6 km/s, 28 ps, 3.3%; branch 2 at q = (1/7, 0, 1/9), ×4, 16 cm⁻¹, 2.1 km/s, 15 ps, 3.2%; branch 3 at q = (1/7, 0, 0), ×2, 26 cm⁻¹, 3.4 km/s, 7.8 ps, 3.0%. The modes nearest Γ also stand for the longer waves that the mesh misses, so their shares, and those of the lowest frequencies, depend on the mesh. The four-phonon rates are sampled at random, so the lifetime and share of a mode that is scattered mostly that way can be far off.", "It would be 77% higher without four-phonon scattering, the same with one isotope of each element, and the same by relaxation times, which treat every collision as resisting the flow. Tunnelling between modes gives 33% of it, or 0.16 W/(m K), which is left out of the shares of the heat above. Our own correction for the longest sound waves, which phono3py's mesh samples poorly, gives 12% of the conductivity. In grains of 100 nm, whose walls scatter every phonon, it is 0.41 W/(m K), or 87% as much. Of the heat in those grains, tunnelling aside, half is carried below 25 cm⁻¹ and nine tenths below 93, and the lowest three branches carry 62%. With the bulk crystal's tunnelling, the conductivity within such a grain is 0.40 W/(m K) along a, 0.38 along b and 0.45 along c. Tunnelling isn't calculated again for the mean values without four-phonon scattering, with one isotope of each element and in grains, but is held at 0.16 W/(m K).", "By the fitted force constants, the lowest optical mode at Γ is 31 cm⁻¹, with 76% of its kinetic energy on Ag, 13% on S and 11% on In; and the lowest mode of the waves that double the cell, at q = (1/2, 0, 0), is 28 cm⁻¹, with 67% of its kinetic energy on Ag, 17% on In and 16% on S. Under 40 cm⁻¹ the fit can be off by tens of cm⁻¹, and can hide a weak instability.", "At 600 K its phonons are strongly damped. Heat then also shifts their frequencies, which is left out, and can change the value by a third or more.", "A separate calculation of its harmonic spectrum, by frozen waves, found no imaginary mode at its own wavevectors."]}, "run_times": {"this_property": ["Drawing of randomly displaced supercells: 1 s on 4 vCPUs (AMD EPYC).", "r²SCAN single point, 90 runs: from 11 s (48 atoms, 6 k-points) to 59 s (80 atoms, 9 k-points) on 16 vCPUs (AMD EPYC), summing to 29 min.", "r²SCAN DFPT permittivity and Born charges with their ground state (16 atoms, 72 k-points, 294-point k-mesh for the density and further k-points of its own for the field's response): 2.6 min on 16 vCPUs (AMD EPYC).", "phono3py and FourPhonon, phonon Boltzmann transport with three-phonon scattering and randomly sampled four-phonon processes, after a fit of force constants to given forces (16 atoms, 441 three-phonon q-points): 3.5 min on 16 vCPUs (AMD EPYC).", "Together these used 9.3 vCPU-hours."]}}